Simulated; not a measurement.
{"formula": "CaCu3Rh4O12", "space_group": "Im-3", "property": "orbital make-up of the electronic states", "method": {"name": "r²SCAN, with Löwdin's projections of the states", "program": "our DFT code", "known_error": "In our tests on 61 crystals, our DFT code and VASP agreed within 0.05 eV on a centre and 1 point on a share nine times in ten, but another choice of orbitals often changes a share by 10 to 60% of itself, and typically moves a centre by 0.1 eV, or by 0.3 for an early metal's d and 0.7 for a metal's p."}, "notes": ["Our DFT code projects the states on free atoms' orbitals, made orthogonal by Löwdin's method, and our own script averages over energy, so counts and shares are approximate.", "A shell's centre is the mean energy of the middle 80% of its filled states, over all its element's atoms, and its marks are the means around their 10% and 90% points. Its count includes its share of the bonds, so a formally empty shell has one too.", "What a shell has below the lowest energy that is counted, as in the 2s bands of N, O and F, is left out, so its count can be short.", "Energies are from the Fermi level, and states are counted down to −12 eV. A shell may have gaps between its marks, so its centre is a mean and needn't be a level. Weight in a distant band can pull a mark far out, and the centre too.", "Densities of states are of both spins, and are converged to about 5%, except beside narrow peaks and in dips. Those at the Fermi level are averaged over about 0.1 eV, so beside a steep edge they take in its tail.", "The rest of the states lies in shells that aren't named, such as most elements' outer s, or in no orbital, as between the atoms. Most metals' empty p shells aren't projected on, so their neighbours' counts and shares take in part of that weight.", "The empty d shell of Ca is projected on for the shares, and not for the counts.", "The d shell of Ca is wide enough to take in part of the neighbours' states, so its weight at the Fermi level can be too high.", "The remaining notes are on the crystal's structure and ground state.", "The measured crystal that matches it was made under high pressure, and may be only metastable at normal pressure.", "r²SCAN binds monovalent Cu in oxides too weakly against divalent Cu and the metal, by about 0.1 eV for each Cu atom in our test against measurement. So it makes Cu₂O unstable against CuO and Cu, though the real one is stable.", "Without a U, r²SCAN can turn an insulating oxide or halide with moments into a metal.", "r²SCAN can give a metal moments that are too large, or that the real one lacks, and can choose the wrong order."], "caution": "The crystal's structure or ground state is in some doubt; see the notes after the results.", "structure": {"cell": {"a": 7.387}, "sites": [["Ca", "2a", 0, 0, 0], ["Cu", "6b", 0, 0.5, 0.5], ["Rh", "8c", 0.25, 0.25, 0.25], ["O", "24g", 0, 0.1672, 0.3108]], "relaxed_in": "r²SCAN", "starting_structure": "a measured one from the Crystallography Open Database"}, "values": {"filled_shells": {"Cu 3d": {"electrons_per_atom": 9.1, "centre_eV": -3.46, "lower_mark_eV": -6.2, "upper_mark_eV": -2.0}, "Rh 4d": {"electrons_per_atom": 7.1, "centre_eV": -3.37, "lower_mark_eV": -7.1, "upper_mark_eV": -0.5}, "O 2p": {"electrons_per_atom": 4.9, "centre_eV": -4.56, "lower_mark_eV": -7.2, "upper_mark_eV": -1.2}}, "states_at_the_fermi_level_per_eV_per_atom": 0.49, "mean_states_per_eV_per_atom_in_ranges_from_the_fermi_level": {"−1.5 to 0 eV": 0.56, "−0.3 to 0 eV": 0.6, "0 to 0.3 eV": 0.37, "0 to 1.5 eV": 0.27}, "shares_at_the_fermi_level_percent": {"Rh 4d": 47, "O 2p": 42, "Cu 3d": 7, "the rest": 4}, "states_at_the_fermi_level_per_eV_per_atom_of_its_element": {"Ca 3d": 0.01, "Cu 3d": 0.22, "Rh 4d": 1.14, "O 2p": 0.34}}, "ground_state": {"method": "r²SCAN", "program": "our DFT code", "energy_above_hull_meV_per_atom": 9, "magnetic_order": "ferromagnetic"}, "notes_on_the_results": {"notes": ["Within 1.5 eV of the Fermi level the density of states, per eV and atom and averaged over about 0.1 eV, is highest (0.69) at +0.35 eV. It stays above half of that from +0.18 to +0.68 eV. Unaveraged, it is under 0.002, as in a gap or a very light band, from about +0.68 to +1.08 eV.", "The remaining notes are on the crystal's structure and ground state.", "The Rh ions lie on a symmetry axis and, by a rough count from the net moment, may have their d level partly filled. Uniform strains that split it led to no clearly lower state, but no run started from a Jahn–Teller distortion that alternates from ion to ion. So r²SCAN could have missed a gap that needs such a distortion, or an order of the orbitals or charges."]}, "run_times": {"this_property": ["Our DFT code, r²SCAN single point with density of states, 2 runs (20 atoms, 7×7×7 k-mesh, 13×13×13 k-mesh for the density of states, spin-polarised): 40 to 46 s each on 16 vCPUs (AMD EPYC).", "Of these, the runs added for the analysis of the shells (methods run: r²SCAN) used 12 vCPU-minutes.", "Of these, the runs added for the analysis of the Fermi level (methods run: r²SCAN) used 11 vCPU-minutes.", "A calculation may also rest on runs that weren't added for it."]}}